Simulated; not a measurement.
{"property": "formation energy and charge levels of a defect in a 2D semiconductor or insulator", "host": "monolayer phosphorene (black phosphorus)", "formula": "P", "defect": "O on a site of P beside O on a site of P in the same plane of atoms", "symbol": "O_P–O_P", "series": ["Atoms on a site of P, beside another of the same in the same plane of atoms, in monolayer phosphorene, with what is put in changing", "Monolayers with O on the site of an atom beside O on the site of an atom in the same plane of atoms, with the host changing"], "method": "Plane-wave PAW DFT in our DFT code, on a free-standing monolayer that repeats only in its plane, with no symmetry and no vibrations. r²SCAN+rVV10 made 83 rough relaxations in a cell of 48 sites at one k-point, from different sites, remade bonds, random moves and net spins, and from the lowest neutral shapes among 120 relaxations in a learned potential. The search had no starts from the learned potential PET-MAD. In 3,051 other cases its starts gave a neutral form over 0.1 eV (4% of a typical gap) below the other first starts' in 1.0%, and such a form of another defect in 2.4%. That test covered only neutral states. r²SCAN+rVV10 relaxed the lowest few at each charge in the main cell of 144 sites at Γ, and HSE06, which has no dispersion here, relaxed the lowest few of those, and each charge's shape at the next. r²SCAN+rVV10 also tried HSE06's lowest. rev-vdW-DF2 relaxed only r²SCAN+rVV10's lowest, or failing that HSE06's. Each of these three functionals has its own lattice, which is held. Forces were brought under 0.025 eV/Å. The charges from −2 to +2 were tried. The screened hybrid is a single point on HSE06's structure. It is r²SCAN with a share of exact exchange that follows the sheet's calculated screening, from 7% at short range to 100% at long range. Spin–orbit coupling is only in the values that name it, which are single points with any moment along the normal. Each listed charge's lowest state in the main cell was tested by our DFT code's search for lower electronic states. A charged cell is corrected to a lone defect by our own form of the dielectric-slab correction (after Komsa and others, Phys. Rev. X 4, 031044), with r²SCAN+rVV10's static polarisabilities and the far atoms' potentials.", "lab_check_and_known_error": "This kind missed its lab check for levels, sites and ionisation energies, and passed it for the type of doping. The levels were measured by tunnelling in Mo and W dichalcogenides on substrates, while these sheets are free, and are themselves uncertain by 0.1 to 0.35 eV. With spin–orbit shifts added, HSE06's one-electron levels missed 21 measured depths by 0.30 eV on average (14% of the gap, against a mark of 10%), mostly by being shallower, and ordered 87% of clearly different pairs rightly. Its charge transition levels missed 12 by 0.29 eV (15%), the screened hybrid's by 0.27 (14%), and both ordered only 55% rightly. HSE06 had the measured type of doping in 24 of 26 cases, and the site, shape or spin in 10 of 14, some of them measured on thicker crystals, and two hosts' ionisation energies missed by 3% on average. Before doubtful measurements were set aside those were 25 of 29, 10 of 15 and, for three hosts, 6%. No formation energy was checked against a measurement. In r²SCAN+rVV10, and mostly in Mo and W dichalcogenides, a cell about twice as large moved formation energies and levels by 0.02 eV on average (under 1% of the mean energy or gap), though a shallow carrier's can move by 0.2. In that functional VASP repeated 49 formation energies to 0.02 eV on average (0.7% of their mean size), and 99 levels to under 0.01 eV (0.3% of the gap). In 59 cases from across this kind, a search with three times the starts found an HSE06 state that was over 0.1 eV lower (4% of a typical gap) at 10 of 195 charges, by up to 0.85 eV, though at none in a Mo or W dichalcogenide.", "definitions": "A defect counts as named while its guests stay near their sites and no other atom leaves its own by most of a bond. Other defects of the same atoms, such as swaps, weren't searched in full. Charge transition levels are thermodynamic, between the lowest shapes and spins found at each charge, and include the weakly screened energy of charging a sheet in vacuum. Of the band gaps, only the screened hybrid's and G₀W₀'s have that energy too, so a level just beyond another method's edge (a negative depth) can be inside a free sheet's gap. The screened hybrid's depths can be a few tenths of an eV too large, as its gap is mostly wider than G₀W₀'s and lacks spin–orbit coupling. A substrate or a dielectric would narrow the gap, and make donors and acceptors shallower. A carrier spreads over the cell if its mean weight on the outer half of the atoms is over 60% of that on all. A charge that is only such a carrier isn't counted, and a method that doesn't hold a charge has no value for its levels. A defect that is positive at mid-gap acts as a donor, and one that is negative as an acceptor, while a neutral one may still be a deep trap. There two charges are given where a level lies within 0.1 eV, and a neutral defect's spread carrier counts as given up. The screening length is 2π times the in-plane polarisability. One-electron levels are Kohn–Sham eigenvalues above that method's valence band, aligned by the far atoms with no charge correction. They're among the ten bands on either side of the last filled one, less those that spread over the cell. Without spin or spin–orbit coupling each holds two electrons. HSE06's solid reservoirs have r²SCAN+rVV10's cells, which are scaled to its own minimum unless they hold layers, chains or molecules. In a limit that is rich in one of the host's elements, the monolayer sets the other's, and no further compound is considered. A method in which the monolayer is unstable against its elements has no such limits. Heights count from the bent sheet, and nearest atoms are in Å from the defect's middle, with z along the normal. Moments are Hirshfeld's. A small v is a vacancy.", "notes": ["In HSE06 and r²SCAN+rVV10 neutral O_P–O_P is metastable, since the same atoms are lower as another defect, which is described at the end. No barrier between them was calculated, and no other neutral value is of that form.", "At the charge +2, r²SCAN+rVV10 didn't hold a further hole at the defect.", "At the charge +1, r²SCAN+rVV10 didn't hold a further hole at the defect.", "In r²SCAN+rVV10 the level to the charge -1 lies well inside the conduction band, and isn't listed.", "In r²SCAN+rVV10 the level to the charge -2 lies well inside the conduction band, and isn't listed."], "host_values": {"lattice_constants_Å": {"HSE06": [3.284, 4.583], "r²SCAN+rVV10": [3.288, 4.587], "rev-vdW-DF2": [3.309, 4.541]}, "bonds_in_HSE06_Å": {"P–P": [2.2, 2.23]}, "band_gap_eV": {"HSE06": 1.6, "screened hybrid": 2.15, "r²SCAN+rVV10": 1.03, "rev-vdW-DF2": 0.78, "r²SCAN+rVV10 with spin–orbit coupling": 1.03, "G₀W₀ from r²SCAN, on HSE06's structure": 2.18}, "valence_band_from_the_vacuum_eV": {"HSE06": -5.46, "screened hybrid": -5.76, "r²SCAN+rVV10": -5.2, "rev-vdW-DF2": -5.16, "r²SCAN+rVV10 with spin–orbit coupling": -5.2}, "static_screening_length_in_r²SCAN+rVV10_Å": 32.4}, "formation_energy_when_neutral_eV": {"caution": "Some of these results are doubtful; see the notes after them.", "from O₂ gas and black P": {"HSE06": -3.46, "r²SCAN+rVV10": -3.81, "rev-vdW-DF2": -3.86}, "with P from the monolayer itself": {"HSE06": -3.44, "r²SCAN+rVV10": -3.63, "rev-vdW-DF2": -3.66}, "notes_on_the_results": {"caution": ["At the charge 0 the same atoms were 0.3 eV lower as another defect, in HSE06, which isn't counted."]}}, "energy_to_part_it_into_its_two_neutral_defects_eV": {"HSE06": 2.3, "r²SCAN+rVV10": 2.18, "rev-vdW-DF2": 2.09}, "charge_with_the_Fermi_level_at_mid_gap": {"HSE06": "0", "screened hybrid": "0", "r²SCAN+rVV10": "0", "rev-vdW-DF2": "0"}, "charges_stable_within_the_gap": {"HSE06": [0], "screened hybrid": [0]}, "charge_transition_levels": [], "agreement_of_the_methods": "HSE06, r²SCAN+rVV10 and rev-vdW-DF2 agree on the sign of the formation energy from the elements, and span 0.40 eV, or 10% of the largest. HSE06, screened hybrid, r²SCAN+rVV10 and rev-vdW-DF2 agree on its charge at mid-gap.", "states": [{"charge": 0, "method": "HSE06", "net_spin_μB": 0, "structure": "One O lies 0.56 Å inwards and 0.38 Å sideways from a site of P, with 2 P at 1.66 and 1.68 Å. One O lies 0.56 Å inwards and 0.38 Å sideways from a site of P, with 2 P at 1.67 Å. Around a taken site of P, P–P has closed from 3.50 to 3.00 Å. Around a taken site of P, P–P has closed from 3.50 to 3.00 Å. The two sites are 2.20 Å apart, in one plane of atoms. The sheet bends by 0.2 Å across the cell. The O and the other O are 2.91 Å apart.", "Bader_charges_e": ["O -1.54", "O -1.54"], "one_electron_levels_in_the_gap_eV": {"HSE06": [], "r²SCAN+rVV10 with spin–orbit coupling": []}, "nearest_atoms": ["O -1.19 -0.84 0.32", "O 1.19 0.84 0.30", "P 2.26 -0.35 0.76", "P -2.26 0.35 0.76", "P 1.00 1.55 -1.20", "P -1.00 -1.57 -1.18", "P 4.12 0.88 0.74", "P -4.12 -0.88 0.76", "P -2.36 1.46 -1.20", "P 2.36 -1.48 -1.19", "P 2.53 3.14 -1.28", "P -2.53 -3.15 -1.24", "P -0.71 2.92 -1.11", "P 0.71 -2.94 -1.07", "P 2.53 3.84 0.85", "P -2.53 -3.84 0.89", "P 0.74 -3.78 1.00"]}], "lowest_neutral_shapes_of_the_search": [{"method": "r²SCAN+rVV10, roughly, in the small cell", "above_the_lowest_eV": 0.0, "net_spin_μB": 0, "structure": "One O lies 0.55 Å inwards and 0.38 Å sideways from a site of P, with 2 P at 1.66 and 1.69 Å. One O lies 0.55 Å inwards and 0.38 Å sideways from a site of P, with 2 P at 1.66 and 1.69 Å. Around a taken site of P, P–P has closed from 3.51 to 3.02 Å. Around a taken site of P, P–P has closed from 3.51 to 3.02 Å. The two sites are 2.20 Å apart, in one plane of atoms. The O and the other O are 2.90 Å apart."}, {"method": "r²SCAN+rVV10, roughly, in the small cell", "above_the_lowest_eV": 0.43, "net_spin_μB": 0, "structure": "One O lies 0.95 Å inwards and 1.25 Å sideways from a site of P, with 2 P at 1.66 and 1.69 Å. From it, that site's other neighbours are 1 P at 3.04 Å. One O lies 0.59 Å inwards and 0.34 Å sideways from a site of P, with 2 P at 1.66 and 1.69 Å. Around a taken site of P, P–P has closed from 3.51 to 3.05 Å. The two sites are 2.20 Å apart, in one plane of atoms. Of the host's atoms, these have drawn together: P–P from 3.51 to 2.25 Å. Of the host's atoms, these have drawn apart: P–P from 2.21 to 2.83 Å. The sheet bends by 0.2 Å across the cell. The O and the other O are 2.97 Å apart."}, {"method": "r²SCAN+rVV10, roughly, in the small cell", "above_the_lowest_eV": 0.48, "net_spin_μB": 0, "structure": "One P lies 0.50 Å inwards and 0.81 Å sideways from a site of P, with 1 O at 1.48 Å and 3 P at 2.26 (×2) and 2.41 Å. One O lies 0.74 Å outwards and 1.08 Å sideways from a site of P, with 1 P at 1.48 Å. One O lies 0.56 Å inwards and 0.42 Å sideways from a site of P, with 2 P at 1.66 and 1.69 Å. A site of P is empty. Around a taken site of P, P–P has closed from 3.51 to 3.03 Å. The sheet bends by 0.2 Å across the cell. The O and the other O are 2.98 Å apart."}, {"method": "r²SCAN+rVV10, roughly, in the small cell", "above_the_lowest_eV": 0.84, "net_spin_μB": 0, "structure": "One P lies 0.21 Å outwards and 1.25 Å sideways from a site of P, with 3 P at 2.21, 2.28 and 2.34 Å. From it, that site's other neighbours are 1 P at 3.10 Å. One O lies 0.64 Å inwards and 0.42 Å sideways from a site of P, with 2 P at 1.67 and 1.69 Å. One O lies 0.15 Å outwards and 0.59 Å sideways from a site of P, with 1 P at 1.49 Å. From it, that site's other neighbours are 1 P at 3.17 Å. Around a taken site of P, P–P has closed from 3.51 to 2.99 Å. Of the host's atoms, these have drawn together: P–P from 3.51 to 2.25 Å. The sheet bends by 0.2 Å across the cell. The O and the other O are 3.09 Å apart."}], "the_same_neutral_atoms_as_another_defect": {"lower_by_eV": {"HSE06": 0.26, "r²SCAN+rVV10": 0.31}, "method": "HSE06", "net_spin_μB": 0, "structure": "One P lies 0.43 Å inwards and 0.83 Å sideways from a site of P, with 3 P at 2.23, 2.26 and 2.35 Å. One O lies 1.00 Å beyond the sheet's outer plane of atoms, leaning from its nearest atom, with 1 P at 1.46 Å. One O lies 0.61 Å inwards and 0.41 Å sideways from a site of P, with 2 P at 1.62 and 1.69 Å. A site of P is empty. Around a taken site of P, P–P has closed from 3.50 to 2.97 Å. The sheet bends by 0.3 Å across the cell. The O and the other O are 2.57 Å apart."}, "run_times": ["r²SCAN+rVV10 single point in our DFT code (48 atoms): 12 s on 4 vCPUs (AMD EPYC).", "r²SCAN+rVV10 rough relaxations of the search, up to eight in turn, in our DFT code, 14 runs (48 atoms): 95 to 805 s each on 4 vCPUs (AMD EPYC 9755).", "relaxations with a learned potential, and not DFT (48 atoms): 6 s on one shared H100.", "r²SCAN+rVV10 single point in our DFT code, 3 runs (144 atoms): 41 to 99 s each on 16 vCPUs (AMD EPYC, AMD EPYC 9755).", "r²SCAN+rVV10 relaxation in our DFT code, 10 runs (144 atoms): 185 to 1,119 s each on 16 vCPUs (AMD EPYC 9755, Intel Xeon 6975P-C).", "HSE06 single point in our DFT code (144 atoms): 12 s on one H200.", "HSE06 relaxation in our DFT code, 2 runs (144 atoms): 16 to 22 s each on one H100.", "r²SCAN+rVV10 search for a lower electronic state in our DFT code, 2 runs (144 atoms): 271 to 325 s each on 16 vCPUs (AMD EPYC 9755).", "HSE06 search for a lower electronic state in our DFT code, 2 runs (144 atoms): 41 to 50 s each on one H100.", "screened hybrid single point in our DFT code (144 atoms): 36 s on one H200.", "screened hybrid single point with a search for a lower electronic state in our DFT code (144 atoms): 49 s on one H100.", "rev-vdW-DF2 single point in our DFT code (144 atoms): 42 s on 16 vCPUs (AMD EPYC).", "rev-vdW-DF2 relaxation with a search for a lower electronic state in our DFT code (144 atoms): 245 s on 16 vCPUs (AMD EPYC 9755).", "r²SCAN+rVV10 spin–orbit single point in our DFT code (144 atoms): 17 s on one H200.", "r²SCAN+rVV10 spin–orbit single point with a search for a lower electronic state in our DFT code (144 atoms): 13 s on one H100."]}